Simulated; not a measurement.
{"formula": "La5YN5", "space_group": "C2/m", "property": "relaxed structure and formation energy", "method": {"name": "r²SCAN", "program": "dft", "known_error": "On compounds other than oxides and halides in our tests, it missed measured formation enthalpies by 0.06 eV per atom and volumes by 1.6% on average. Its competing phases and elements may have used any of our builds. Put on one zero, their energies agreed within 0.13 meV per atom in nine of ten, but about one magnetic run in fifty ended in another state."}, "notes": ["A learned potential took the relaxation's first steps, and DFT finished it. No distortion of lower symmetry was looked for, except any that an order of spins or orbitals brings, so the crystal may be unstable against one.", "The hull is built from a list of measured and predicted phases of these elements, in the same method. Most of those were relaxed by a learned potential and then loosely by DFT, which in a few left the potential's cell as it was.", "In our tests the cohesive energies of 22 transition metals missed by 0.4 eV per atom on average, and a compound carries its elements' errors in proportion.", "The states at the Fermi level are averaged over about 0.1 eV.", "A label such as La1 counts that element's sites, in the structure's order.", "The formation energy is relative to double hcp La, hcp Y (ferromagnetic in r²SCAN, unlike the real metal; the moments lower that metal by about 40 meV per Y atom) and N₂ molecules.", "Our list of phases has no other structure of this formula, so none was compared."], "values": {"formation_energy_eV_per_atom": -1.423, "energy_above_hull_meV_per_atom": 62, "cohesive_energy_eV_per_atom": 5.76, "band_gap_eV": 0.0, "states_at_fermi_level_per_eV_per_atom": 0.32, "unenhanced_sommerfeld_coefficient_mJ_per_K2_per_mol_of_atoms": 0.77, "density_g_per_cm3": 6.66, "volume_Å3_per_atom": 19.35, "magnetic_order": "none", "dimensions_of_bonding": 3, "is_polar": false, "nearest_neighbours_Å": {"Y–N": 2.48, "La–N": 2.5}, "neighbours": {"La1": "4 N (2 at 2.58 and 2 at 2.63 Å), 10 La (2 at 3.63, 4 at 3.74 and 4 at 3.76 Å) and 2 Y at 3.68 Å", "La2": "5 N at 2.55 to 2.75 Å, 10 La at 3.54 to 3.83 Å and 2 Y at 3.67 Å", "La3": "5 N at 2.50 to 2.65 Å, 9 La at 3.54 to 3.83 Å and 3 Y (1 at 3.63 and 2 at 3.69 Å)", "Y": "6 N (2 at 2.48, 2 at 2.56 and 2 at 2.62 Å) and 12 La at 3.63 to 3.69 Å [YN₆ octahedron]", "N1": "4 La (2 at 2.56 and 2 at 2.59 Å) and 2 Y at 2.62 Å", "N2": "1 Y at 2.48 Å and 5 La at 2.58 to 2.75 Å", "N3": "5 La at 2.50 to 2.63 Å and 1 Y at 2.56 Å"}, "lowest_mixture_of_other_formulas": [{"formula": "La6N5", "space_group": "C2/m", "share_of_atoms": 0.5, "formation_energy_eV_per_atom": -1.408, "structure_is_from": "Alexandria"}, {"formula": "La4N3", "space_group": "R-3m", "share_of_atoms": 0.318, "formation_energy_eV_per_atom": -1.336, "structure_is_from": "OQMD"}, {"formula": "YN", "space_group": "Fm-3m", "share_of_atoms": 0.182, "formation_energy_eV_per_atom": -1.959, "structure_is_from": "the Materials Project"}], "energy_above_that_mixture_meV_per_atom": 62}, "structure": {"cell": {"a": 11.618, "b": 5.246, "c": 7.368, "beta": 108.61}, "sites": [["La", "2a", 0, 0, 0], ["La", "4i", 0.33, 0, 0.1769], ["La", "4i", 0.3296, 0, 0.6569], ["Y", "2c", 0, 0, 0.5], ["N", "2d", 0, 0.5, 0.5], ["N", "4i", 0.1574, 0, 0.8207], ["N", "4i", 0.1661, 0, 0.3401]], "relaxed_in": "r²SCAN", "before_relaxation": {"source": "a calculated one from the Alexandria database", "space_group": "C2/m", "cell": {"a": 11.627, "b": 5.25, "c": 7.374, "beta": 108.65}, "sites": [["La", "2a", 0, 0, 0], ["La", "4i", 0.3295, 0, 0.1765], ["La", "4i", 0.3296, 0, 0.6562], ["Y", "2c", 0, 0, 0.5], ["N", "2d", 0, 0.5, 0.5], ["N", "4i", 0.1576, 0, 0.8231], ["N", "4i", 0.167, 0, 0.3402]]}}, "notes_on_the_results": {"notes": ["Through its 4 N, La1 shares edges with 2 La and 2 Y, and corners with 12 La (La–N–La 91 to 178°). Through its 5 N, La2 shares edges with 6 La and 2 Y, and corners with 7 La (La–N–La 90 to 180°) and 2 Y. Through its 5 N, La3 shares edges with 5 La and 3 Y, and corners with 9 La (La–N–La 90 to 180°). Through its 6 N, Y shares edges with 12 La, and corners with 4 La and 2 Y (Y–N–Y 180°).", "No lower state came from starting with parallel spins."]}, "run_times": {"relaxation_and_ground_state": ["The learned potential PET-MAD, first guess at the structure, which DFT may not use (11 atoms): 13 s on 4 vCPUs (Intel Xeon).", "r²SCAN single point, 2 runs (11 atoms): 15 s (180 k-points, light settings) and 19 s (48 k-points, spin-polarised) on 4 vCPUs (AMD EPYC).", "r²SCAN single point, 3 runs (11 atoms): from 12 s (180 k-points, spin-polarised, light settings) to 14 s (480 k-points) on 16 vCPUs (AMD EPYC), summing to 38 s.", "r²SCAN relaxation, 2 runs (11 atoms): 13 s (200 k-points, 5 steps) and 23 s (480 k-points, 4 steps) on 16 vCPUs (AMD EPYC).", "r²SCAN single point with band energies (11 atoms, 240 k-points, bands at 282 k-points): 17 s on 16 vCPUs (AMD EPYC).", "Together these used 27 vCPU-minutes."]}}